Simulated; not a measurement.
{"formula": "Ce2RhN3", "space_group": "Immm", "property": "Bader charges", "method": {"name": "r²SCAN, with Bader's analysis of the density", "program": "our DFT code", "known_error": "In our tests on over 100 crystals, our DFT code's and VASP's mean charges of an element differed by 0.01 e in the median, and by about 0.3 e at most, in perchlorates, where our DFT code's match a calculation with all the electrons."}, "notes": ["Sites are numbered by element in the order of the structure's list, and are given only where an element's atoms differ by 0.05 e or more.", "A Bader charge is not an oxidation state: in a salt it's usually smaller, and in an alloy it also counts how the atoms share the space.", "Our own script averages the atoms' charges, and gives any maximum of the density on a bond between two like atoms of a non-metal or metalloid to those atoms.", "Electrons between the atoms, as in an electride, count as an atom's unless the density has a maximum there.", "The remaining notes are on the crystal's structure and ground state.", "r²SCAN leaves the 4f electron of trivalent Ce at the Fermi level, which can make an insulator a metal. A partly filled 4f shell has several states in r²SCAN, and a calculation can end in one that is up to 0.1 eV per atom above the lowest."], "values": {"mean_charges_e": {"Ce": 1.93, "Rh": 0.47, "N": -1.44}, "charges_of_unlike_sites_e": {"N1": -1.36, "N2": -1.48}, "mean_basin_volumes_Å3": {"Ce": 16.4, "Rh": 15.0, "N": 11.8}}, "structure": {"cell": {"a": 3.439, "b": 3.92, "c": 12.344}, "sites": [["Ce", "4i", 0, 0, 0.3544], ["Rh", "2a", 0, 0, 0], ["N", "2d", 0.5, 0, 0.5], ["N", "4i", 0, 0, 0.1704]], "relaxed_in": "r²SCAN", "starting_structure": "a calculated one, made by putting other elements into a structure from the Materials Project or the Crystallography Open Database and relaxing it with the learned potential PET-OMat"}, "ground_state": {"method": "r²SCAN", "program": "our DFT code", "energy_above_hull_meV_per_atom": 0, "magnetic_order": "none"}, "run_times": {"this_property": ["Our DFT code, r²SCAN single point with Bader charges (6 atoms, 1,125 k-points): 21 s on 4 vCPUs (AMD EPYC)."]}}